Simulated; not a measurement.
{"formula": "Ag2BeSnSe4", "space_group": "I-42m", "property": "Mössbauer parameters", "of": {"nucleus": "119Sn"}, "method": {"name": "r²SCAN+rVV10", "program": "dft", "known_error": "In our tests its isomer shifts missed 27 measured ones by 0.12 mm/s on average, and its splittings were typically a quarter off, and too large for tin(II)."}, "notes": ["The parameters are for atoms at rest. Velocities are for the γ ray of 23.87 keV. The splitting has the sign of eQVzz, for the excited level's tabulated quadrupole moment Q of −132 mb (Stone, IAEA, INDC(NDS)-0833, 2021).", "The isomer shift is against CaSnO₃ or SnO₂, from the density at the nucleus by a straight line that is fitted to the measured shifts of 27 sites. How well it ranks similar crystals hasn't been tested.", "Spin–orbit coupling is left out, which can move the gradients at and beside Sn. In our tests it moved some heavy elements' by next to nothing, and Bi's in Bi₂Se₃ by over half.", "The remaining notes are on the crystal's structure and ground state.", "The ground state's two gaps alone don't show whether spin–orbit coupling has inverted the bands.", "r²SCAN+rVV10 puts Cu's and Ag's filled d levels too high, so such a compound's gap is typically 0.6 to 1.1 eV too narrow, and can close."], "structure": {"cell": {"a": 5.52, "c": 12.643}, "sites": [["Ag", "4d", 0, 0.5, 0.25], ["Be", "2a", 0, 0, 0], ["Sn", "2b", 0, 0, 0.5], ["Se", "8i", 0.2254, 0.2254, 0.1116]], "relaxed_in": "r²SCAN+rVV10", "starting_structure": "a calculated one, made by putting other elements into a structure from the Materials Project or the Crystallography Open Database and relaxing it with the learned potential PET-OMat"}, "values": {"sites": {"Sn": {"isomer_shift_mm_per_s": 1.7, "quadrupole_splitting_mm_per_s": -0.4, "Vzz_1e21_V_per_m2": 4.77, "asymmetry": 0, "Vzz_axis": "along c"}}}, "ground_state": {"method": "r²SCAN+rVV10", "program": "dft", "energy_above_hull_meV_per_atom": 54, "magnetic_order": "none"}, "notes_on_the_results": {"notes": ["By Löwdin's projections, Sn's valence shell holds 1.29 s and 1.99 p electrons, of which the p orbital along the axis of Vzz holds 0.64 electrons, and the two across it 0.67 each on average. These counts move charge from anions to cations, so they compare only between sites with like neighbours, and to about 0.03 electron. In our tests an imbalance of under 0.2 electron followed the gradient poorly. In a few test crystals an s electron was worth about +3.6 mm/s of shift, and a p electron −0.4."]}, "run_times": {"this_property": ["r²SCAN+rVV10 single point with electric field gradients (8 atoms, 200 k-points): 16 s on 4 vCPUs (AMD EPYC).", "r²SCAN+rVV10 single point (8 atoms, 200 k-points): 21 s on 4 vCPUs (AMD EPYC).", "Together these used 2.5 vCPU-minutes."]}}